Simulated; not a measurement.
{"title": "On bare wurtzite ZnO(10-10), Hhfac hands one hfac to one Zn atom, while the rest of it bonds to an O atom", "sort": "barrier of a ligand's transfer to an oxide", "process": "A model of a step in thermal atomic layer etching. Materials and reagents are varied systematically, so this pair needn't be a known or workable etch.", "equation": "O* + Hhfac → O–H* + hfac*", "notation": "A star marks what is bound to the surface. Each gas is the one written molecule, though some would condense or form dimers, as those of Al and Ga do strongly. hfac is hexafluoroacetylacetonate.", "surface": "bare wurtzite ZnO(10-10). The reacting atom is one of the top Zn atoms, chosen for its low coordination. It starts with 3 O as neighbours. Only paths that hand the ligand to that atom were searched.", "series": [{"series": "On oxides, Hhfac hands one hfac to a metal atom, while the rest of it bonds to an O atom", "what_changes": "the surface", "here": "bare wurtzite ZnO(10-10)"}, {"series": "On bare wurtzite ZnO(10-10), HL hands one L to one Zn atom, while the rest of it bonds to an O atom", "what_changes": "the ligand L", "here": "hfac"}], "method": {"slab": "The slab was cut from the bulk crystal, with 4 bilayers, of which the lowest 2 are held. Its back is bare and relaxed. For this record DFT relaxed all but the 64 held atoms of the slab's 128 (Zn₆₄O₆₄), in a periodic cell of 12.23 by 12.23 Å at 116° (1.34 nm²) that is 27.5 Å high.", "dft": "Plane-wave PAW DFT, with a cutoff of 570 eV (around which the plane waves fade out), the Γ point alone, Gaussian smearing of 0.02 eV and a dipole correction. Each gas is one molecule in a box, at the same cutoff. Structures were converged on r²SCAN+rVV10's own forces, to 0.03 eV/Å unless a doubt says otherwise, by our optimiser, in which a learned potential only chooses the next point. Each energy is then a single point with a search for lower electronic states, magnetic ones included. The values in HSE06-D3(BJ), rev-vdW-DF2, RPBE and ωB97M-V are such single points on r²SCAN+rVV10's structures, and not those methods' own minima or saddles. RPBE has no dispersion term, so can put a state that dispersion binds, as it does a large adsorbed molecule, far too high.", "search": "Paths were searched with the potential PET-MAD (PET-MAD-S 1.6, learned from r²SCAN without spin), with D3(BJ) added. From 16 choices of reacting atoms it relaxed 160 poses with the bonds half made, tried to climb from 32 of them to saddles, and drove the bonds from 20 other starts, and found 20 paths, repeats included. The choices were of these sorts: H goes to a bridging O of the same Zn atom; H goes to a bridging O that isn't bonded to that Zn atom. 2 of the lowest paths were then tried in DFT. The record gives one that runs downhill from the gas if there is one, and otherwise the lowest, preferring those without side reactions. Each saddle has a negative curvature in DFT, and was followed down on both sides. A lower path, or another reaction altogether, may exist. Any barrier between the gas and the path's start wasn't searched for in DFT.", "zero_point_terms": "They are harmonic, from the vibrations of 11 atoms at and around the reacting bonds, with all the others held. None is given for a value whose free molecule isn't wholly among those atoms.", "warnings": "The optimiser's points go through the program's interface for dynamics, which can warn of a trajectory's energy whenever the search jumps to an unrelated structure. A real change of electronic state at a given structure shows against its single point, and is then listed as a doubt."}, "known_errors": ["This sort of step hasn't been checked against measurements on surfaces.", "A search with twice the effort and another seed led DFT to a highest saddle or a product over 0.1 eV lower in 8 of 28 repeated cases (by up to 1.19 eV), and to another sort of outcome in 3. On bare oxides alone, it found a lower one in 4 of 7. A finer k-mesh changed 14 cases' energies by 0.003 eV on average (0.4% of their mean size), and by at most 0.01.", "Molecules and crystals passed our check of the changes between like cases, against measured or tabulated enthalpies, which include the vibrations that these energies lack. r²SCAN+rVV10's mean errors, with their shares of the enthalpies' mean size, were 0.17 eV (5%) for 19 sublimations of halides, 0.10 eV (9%) for 13 gaseous dimers and adducts, 0.31 eV (33%) for 9 gas reactions that each exchange two to four F for Cl (half of it from InF₃ alone) and 0.33 eV (35%) for 4 reactions that form gaseous acetylacetonates. In the first two groups its values mostly lie above the enthalpies. On r²SCAN+rVV10's structures the four shares were 4, 8, 50 and 52% in HSE06-D3(BJ); 11, 10, 39 and 46% in rev-vdW-DF2; 43, 42, 41 and 53% in RPBE; 4, 5, 35 and 24% in ωB97M-V.", "Energies are electronic ones, extrapolated to no smearing, with no zero-point, thermal or entropy terms and no spin–orbit coupling. They hold for this slab and coverage, and the slab's size wasn't varied for this case."], "doubts": ["Some of these results are doubtful; see the notes after them."], "reacting_bonds": {"site_and_mechanism": "H goes to a bridging O of the same Zn atom", "bonds_to_form": ["O130–Zn115", "H129–O123"], "bonds_to_break": ["H129–O142"], "bonds_free_to_break_or_stay": ["O123–Zn115"]}, "outcome": "One saddle was found on the path.", "values": [{"quantity": "barrier, for a later part of the step"}, {"quantity": "saddle's energy from the gas, for a later part of the step"}, {"quantity": "reverse barrier, for a part of the step"}, {"quantity": "largest rise, for a later part of the step"}, {"quantity": "adsorption energy", "definition": "The energy of the adsorbed complex less that of the reactants apart. It's negative where the gas binds, before it reacts. Only places near the reacting sites were searched.", "eV": {"r²SCAN+rVV10": -1.41, "HSE06-D3(BJ)": -1.12, "rev-vdW-DF2": -1.0, "RPBE": 0.48, "ωB97M-V": -1.32}, "agreement": "The slab's 4 methods with dispersion agree on the sign, and span 0.41 eV, or 29% of r²SCAN+rVV10's value. RPBE, without dispersion, has the opposite sign to r²SCAN+rVV10."}, {"quantity": "reaction energy", "definition": "The energy of the path's end less that of the reactants apart. It's negative where the step releases energy. The product is the minimum in which this path ends, and may not be the lowest.", "eV": {"r²SCAN+rVV10": -2.47, "HSE06-D3(BJ)": -2.31, "rev-vdW-DF2": -2.03, "RPBE": -1.05, "ωB97M-V": -2.53}, "agreement": "The slab's 4 methods with dispersion agree on the sign, and span 0.50 eV, or 20% of r²SCAN+rVV10's value. RPBE, without dispersion, has the same sign as r²SCAN+rVV10."}, {"quantity": "reaction energy once the surface has settled", "definition": "The same equation's energy, with the surface after in the lowest form that a separate search found for the ligand on that atom. It was relaxed by DFT, at a cutoff of 570 eV throughout, and no path to it was calculated. This record's doubts don't cover that form. The surface's own O may have changed sites or bonds in it.", "eV": {"r²SCAN+rVV10": -2.63, "rev-vdW-DF2": -2.17, "RPBE": -1.02, "HSE06-D3(BJ)": -2.46, "ωB97M-V": -2.72}, "agreement": "The slab's 4 methods with dispersion agree on the sign, and span 0.55 eV, or 21% of r²SCAN+rVV10's value. RPBE, without dispersion, has the same sign as r²SCAN+rVV10."}], "notes": ["In the potential, 18 of the 20 paths that were found reached the product with no saddle.", "The bond H129–O123 is already made at the path's start, so the reagent is chemically bound there, and any barrier to that bond's forming is unknown.", "No rate is given, since the barrier or the vibrations that were calculated don't support one."], "states": {"about": "All of these are r²SCAN+rVV10's, unless a key names another method. An atom's number is its place in the cell, and a bonded neighbour is any atom within about 1.3 times the sum of the covalent radii, which at a saddle can be a mere contact. Energies count from the surface before the step, with any arriving gas far away. An imaginary wavenumber is from DFT's curvature along a direction that the optimiser's model gave, so its size is a lower limit. Stiff vibrations are the harmonic ones above 1300 cm⁻¹, of the atoms around the reacting bonds alone. A slab's gap and edges are those of the whole thin slab at its k-points, surface states and underside included, so they aren't the material's own. Where a molecule has no bound empty level, its LUMO is a state of its box. The dipole is the whole cell's, and is positive where its positive end is on top.", "in_order": [{"state": "the surface before the step", "is": "a minimum", "lengths_Å": {"O123–Zn115": 1.84}, "bonded_neighbours_Å": {"Zn115": "O123 1.84, O107 1.91, O110 1.91", "O123": "Zn115 1.84, Zn99 1.91, Zn102 1.91"}, "bader_charges_e": {"Zn115": 1.25, "O123": -1.24}, "gap_eV": {"r²SCAN+rVV10": 1.26, "HSE06-D3(BJ)": 2.55}, "band_edges_from_the_vacuum_eV": {"r²SCAN+rVV10": {"highest_filled": -5.9, "lowest_empty": -4.64}, "HSE06-D3(BJ)": {"highest_filled": -6.71, "lowest_empty": -4.16}}, "dipole_e_Å": -0.02}, {"state": "the arriving gas", "is": "a molecule of C₅H₂O₂F₆", "lengths_Å": {"H129–O142": 1.01}, "stiff_vibrations_per_cm": [1388, 1543, 1665, 2895], "bonded_neighbours_Å": {"H129": "O142 1.01", "O130": "C131 1.23", "O142": "H129 1.01, C137 1.31"}, "bader_charges_e": {"H129": 0.65, "O130": -1.15, "O142": -1.16}, "homo_lumo_gap_eV": {"r²SCAN+rVV10": 3.76, "HSE06-D3(BJ)": 4.67}}, {"state": "the adsorbed complex", "is": "a minimum off the path, the lowest that was found with the gas whole, which may lie at another site", "energy_eV": -1.41, "lengths_Å": {"H129–O142": 1.02, "O130–Zn115": 2.13, "O142–Zn118": 2.35}, "stiff_vibrations_per_cm": [1311, 1523, 1595, 2740], "bonded_neighbours_Å": {"Zn115": "O123 1.86, O107 1.94, O110 1.97, O130 2.13", "Zn118": "O126 1.86, O109 1.92, O110 1.94", "H129": "O142 1.02", "O130": "C131 1.26, Zn115 2.13", "O142": "H129 1.02, C137 1.32"}, "bader_charges_e": {"Zn115": 1.31, "Zn118": 1.28, "H129": 0.65, "O130": -1.22, "O142": -1.19, "sum over the atoms from the gas": -0.11}, "gap_eV": {"r²SCAN+rVV10": 1.29, "HSE06-D3(BJ)": 2.58}, "dipole_e_Å": 0.15}, {"state": "the path's start", "is": "a minimum", "energy_eV": -2.36, "lengths_Å": {"O130–Zn115": 4.43, "H129–O123": 0.97, "H129–O142": 2.85, "O123–Zn115": 2.04}, "stiff_vibrations_per_cm": [1496, 1641, 3756], "bonded_neighbours_Å": {"Zn115": "O107 1.92, O110 1.93, O142 2.01, O123 2.04", "O123": "H129 0.97, Zn99 2.02, Zn115 2.04, Zn102 2.05", "H129": "O123 0.97", "O130": "C131 1.25, Zn118 2.02", "O142": "C137 1.26, Zn115 2.01"}, "bader_charges_e": {"Zn115": 1.34, "O123": -1.26, "H129": 0.6, "O130": -1.19, "O142": -1.22, "sum over the atoms from the gas": -0.19}, "gap_eV": {"r²SCAN+rVV10": 1.29, "HSE06-D3(BJ)": 2.58}, "dipole_e_Å": 0.06, "other_bonds_since_the_reactants": "Zn115–O142 and Zn118–O130 formed"}, {"state": "the saddle", "is": "a saddle", "energy_eV": -2.23, "lengths_Å": {"O130–Zn115": 3.61, "H129–O123": 0.97, "H129–O142": 2.71, "O123–Zn115": 2.05}, "angles_deg": {"O123–Zn115–O130": 100, "O142–H129–O123": 96, "Zn115–O123–H129": 106}, "imaginary_wavenumber_per_cm": 30, "stiff_vibrations_per_cm": [1512, 1649, 3750], "bonded_neighbours_Å": {"Zn115": "O110 1.92, O107 1.93, O142 1.95, O123 2.05", "O123": "H129 0.97, Zn99 2.02, Zn102 2.03, Zn115 2.05", "H129": "O123 0.97", "O130": "C131 1.25, Zn118 1.98", "O142": "C137 1.26, Zn115 1.95"}, "bader_charges_e": {"Zn115": 1.36, "O123": -1.26, "H129": 0.6, "O130": -1.21, "O142": -1.23, "sum over the atoms from the gas": -0.21}, "gap_eV": {"r²SCAN+rVV10": 1.29, "HSE06-D3(BJ)": 2.59}, "dipole_e_Å": -0.08, "other_bonds_since_the_reactants": "Zn118–O130 formed"}, {"state": "the path's end", "is": "a minimum", "energy_eV": -2.47, "lengths_Å": {"O130–Zn115": 2.19, "H129–O123": 0.97, "H129–O142": 2.8, "O123–Zn115": 2.11}, "stiff_vibrations_per_cm": [1486, 1618, 3750], "bonded_neighbours_Å": {"Zn115": "O110 1.94, O107 1.96, O142 2.06, O123 2.11, O130 2.19", "O123": "H129 0.97, Zn99 2.02, Zn102 2.03, Zn115 2.11", "H129": "O123 0.97", "O130": "C131 1.26, Zn115 2.19, Zn118 2.23", "O142": "C137 1.25, Zn115 2.06"}, "bader_charges_e": {"Zn115": 1.38, "O123": -1.24, "H129": 0.57, "O130": -1.21, "O142": -1.2, "sum over the atoms from the gas": -0.23}, "gap_eV": {"r²SCAN+rVV10": 1.29, "HSE06-D3(BJ)": 2.58}, "dipole_e_Å": 0.06, "other_bonds_since_the_reactants": "Zn115–O142 and Zn118–O130 formed"}]}, "structures": {"about": "Positions in Å of the reacting groups and the atoms that hold them, with the vacuum along +z. The minima and saddles are r²SCAN+rVV10's. The slab is periodic in its plane, so two bonded atoms may be printed a cell apart.", "the path's start": "Zn99 -0.98 8.32 14.39; Zn102 -2.82 5.41 14.37; O107 -3.77 9.88 14.44; O110 -5.49 7.14 14.27; Zn115 -4.21 8.20 15.25; Zn118 -5.73 5.50 15.34; O123 -2.42 7.21 15.27; H129 -2.20 7.05 16.20; O130 -6.64 4.98 17.07; C131 -6.17 5.00 18.23; C132 -6.77 3.95 19.18; F133 -7.88 4.45 19.75; F134 -7.11 2.85 18.51; F135 -5.93 3.60 20.16; C136 -5.20 5.88 18.76; C137 -4.65 6.91 18.04; C138 -3.49 7.71 18.65; F139 -3.48 7.71 19.98; F140 -2.31 7.15 18.24; F141 -3.49 8.97 18.22; O142 -4.96 7.25 16.86; H143 -4.87 5.72 19.78", "the saddle": "Zn99 -0.99 8.31 14.38; Zn102 -2.81 5.41 14.38; O107 -3.76 9.91 14.39; O110 -5.45 7.17 14.33; Zn115 -4.18 8.25 15.28; Zn118 -5.71 5.45 15.25; O123 -2.42 7.20 15.27; H129 -2.17 7.09 16.20; O130 -6.28 5.93 17.09; C131 -5.71 5.65 18.15; C132 -6.24 4.39 18.87; F133 -7.35 4.70 19.56; F134 -6.57 3.45 17.96; F135 -5.36 3.85 19.72; C136 -4.66 6.35 18.77; C137 -4.10 7.50 18.22; C138 -2.82 8.05 18.88; F139 -2.59 7.58 20.11; F140 -1.75 7.67 18.11; F141 -2.82 9.38 18.93; O142 -4.46 8.14 17.21; H143 -4.25 5.97 19.69", "the path's end": "Zn99 -1.00 8.31 14.38; Zn102 -2.80 5.42 14.36; O107 -3.79 9.91 14.31; O110 -5.46 7.22 14.27; Zn115 -4.24 8.30 15.33; Zn118 -5.64 5.53 15.23; O123 -2.45 7.20 15.26; H129 -2.20 7.03 16.18; O130 -5.07 6.95 16.85; C131 -4.41 6.71 17.90; C132 -4.67 5.35 18.58; F133 -5.01 5.53 19.87; F134 -5.67 4.69 17.98; F135 -3.58 4.59 18.55; C136 -3.46 7.54 18.49; C137 -3.11 8.80 17.98; C138 -1.99 9.55 18.74; F139 -2.23 9.59 20.06; F140 -0.82 8.93 18.55; F141 -1.88 10.81 18.30; O142 -3.55 9.36 16.95; H143 -2.98 7.20 19.40"}, "notes_on_the_results": {"doubts": ["At the path's start H129–O142 parted already. No saddle was located for that, and one may lie higher.", "DFT also followed a path whose top lies 0.39 eV lower. It was passed over for a side reaction or for its product, so there may be an easier way."]}, "run_times": ["search for a molecule's low forms with the learned potential OrbMol-v2 (15 atoms): 82 s on 8 vCPUs (AMD EPYC).", "search for the step's paths with the learned potential PET-MAD and D3(BJ) (143 atoms): 3,875 s on 16 vCPUs (AMD EPYC).", "r²SCAN+rVV10 relaxation, with the learned potential PET-MAD choosing the steps, 9 runs (128 to 143 atoms): 30 to 205 s each on 16 vCPUs (AMD EPYC).", "r²SCAN+rVV10 single point, with a search for lower electronic states, 12 runs (128 to 143 atoms): 71 to 339 s each on 16 vCPUs (AMD EPYC, Intel Xeon).", "r²SCAN+rVV10 relaxation of a molecule in the DFT code, with the learned potential PET-MAD choosing the steps (15 atoms): 44 s on 8 vCPUs (AMD EPYC).", "r²SCAN+rVV10 single point of a molecule in the DFT code, with a search for lower electronic states (15 atoms): 38 s on 8 vCPUs (AMD EPYC).", "r²SCAN+rVV10 search for saddles and their ends in the DFT code, with the learned potential PET-MAD choosing the steps (143 atoms): 3,832 s on 16 vCPUs (Intel Xeon).", "rev-vdW-DF2 single point of a molecule in the DFT code, with a search for lower electronic states (15 atoms): 22 s on 8 vCPUs (AMD EPYC).", "RPBE single point of a molecule in the DFT code, with a search for lower electronic states (15 atoms): 12 s on 8 vCPUs (AMD EPYC).", "HSE06-D3(BJ) single point of a molecule in the DFT code, with a search for lower electronic states, 2 runs (15 atoms): 17 to 19 s each on one H200.", "ωB97M-V single point of a molecule in the DFT code, with a search for lower electronic states, 2 runs (15 atoms): 18 to 22 s each on one H200.", "rev-vdW-DF2 single point, with a search for lower electronic states, 4 runs (128 to 143 atoms): 40 to 81 s each on 16 vCPUs (AMD EPYC).", "RPBE single point, with a search for lower electronic states, 4 runs (128 to 143 atoms): 31 to 47 s each on 16 vCPUs (AMD EPYC).", "HSE06-D3(BJ) single point, with a search for lower electronic states, 3 runs (128 to 143 atoms): 13 to 17 s each on one H200.", "ωB97M-V single point, with a search for lower electronic states (128 atoms): 25 s on one H200.", "rev-vdW-DF2 single points on 3 structures in the DFT code, with a search for lower electronic states (143 atoms): 195 s on 16 vCPUs (AMD EPYC).", "RPBE single points on 3 structures in the DFT code, with a search for lower electronic states (143 atoms): 152 s on 16 vCPUs (AMD EPYC).", "HSE06-D3(BJ) single points on 3 structures in the DFT code, with a search for lower electronic states (143 atoms): 1,406 s on 16 vCPUs (Intel Xeon).", "ωB97M-V single points on 3 structures in the DFT code, with a search for lower electronic states (143 atoms): 2,849 s on 16 vCPUs (AMD EPYC).", "r²SCAN+rVV10 force constants by finite differences in the DFT code, 5 runs (128 to 143 atoms): 606 to 1,964 s each on 16 vCPUs (AMD EPYC, Intel Xeon).", "r²SCAN+rVV10 force constants by finite differences in the DFT code (15 atoms): 146 s on 8 vCPUs (AMD EPYC).", "HSE06-D3(BJ) single point, with a search for lower electronic states (143 atoms): 480 s on 16 vCPUs (AMD EPYC).", "ωB97M-V single point, with a search for lower electronic states (143 atoms): 857 s on 16 vCPUs (AMD EPYC).", "search for low forms with the learned potential PET-MAD and D3(BJ), 3 runs (129 to 143 atoms): 1,742 to 2,345 s each on 16 vCPUs (AMD EPYC, Intel Xeon).", "search for low forms with the learned potential PET-MAD and D3(BJ), 2 runs (128 to 129 atoms): 1,570 to 2,413 s each on 32 vCPUs (AMD EPYC).", "ωB97M-V single point, with a search for lower electronic states, 2 runs (128 to 143 atoms): 30 to 41 s each on one H100.", "r²SCAN+rVV10 relaxation of a molecule in the DFT code, with the learned potential OrbMol-v2 choosing the steps (15 atoms): 27 s on 16 vCPUs (AMD EPYC).", "r²SCAN+rVV10 single point of a molecule in the DFT code, with a search for lower electronic states (15 atoms): 29 s on 16 vCPUs (AMD EPYC).", "rev-vdW-DF2 single point of a molecule in the DFT code, with a search for lower electronic states (15 atoms): 20 s on 16 vCPUs (AMD EPYC).", "RPBE single point of a molecule in the DFT code, with a search for lower electronic states (15 atoms): 13 s on 16 vCPUs (AMD EPYC)."]}